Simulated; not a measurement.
{"formula": "LiCrV2O7", "space_group": "C2", "property": "magnetocrystalline anisotropy and orbital moments", "method": {"name": "r²SCAN with spin–orbit coupling, in the projected form, by second variation", "program": "dft", "known_error": "On insulators with first-row d³ or high-spin d⁵ ions in our tests, it missed the measured anisotropy by up to 0.35 meV per magnetic atom. On eight of those in the DFT code, second variation missed by up to 0.13 meV, which was half of that crystal's measured value, and gave the wrong sign for one with a tiny anisotropy. r²SCAN has no unique form for spins that can tilt. On 60 random magnets with small cells, in the DFT code but with older PAW data and coarser k-meshes, the spin–orbit part in its multicollinear form, which we trust less, differed from the projected form's by a median of 21%, and had the other sign for 6. In the projected form, second variation came within 10% of self-consistent runs for 56 of the 58 of those that had both."}, "notes": ["These values belong to the calculated collinear order, which may well not be the real one, and another order would have others.", "The anisotropy is for 0 K, and includes the dipolar energy. We haven't tested the orbital moments against measurements.", "The remaining notes are on the crystal's structure and ground state.", "In our tests on oxides, the gap in r²SCAN with a U missed measured ones by 0.5 eV on average, and was about as often too wide as too narrow.", "r²SCAN+U can choose the wrong magnetic order, or give one to a crystal that really has none."], "caution": "Some of these results are doubtful; see the notes after them.", "values": {"anisotropy_constant_MJ_per_m3": 0.0015, "anisotropy_energy_meV_per_magnetic_atom": 0.0012, "easy_axis": "[1 0 0.73]", "hard_axis": "[−0.20 0 1]", "direction_is_clear_of_the_known_error": false, "spin_magnetisation_T": 0.27, "orbital_moments_μB": {"spins along [1 0 0.73]": {"Cr": -0.026}, "spins along b": {"Cr": -0.027}}}, "structure": {"cell": {"a": 6.917, "b": 8.048, "c": 4.798, "beta": 104.94}, "sites": [["Li", "2a", 0, 0, 0], ["Cr", "2a", 0, 0.3684, 0], ["V", "4c", 0.2089, 0.7234, 0.4111], ["O", "2b", 0, 0.8172, 0.5], ["O", "4c", 0.1094, 0.191, 0.275], ["O", "4c", 0.1383, 0.5378, 0.2674], ["O", "4c", 0.2382, 0.354, 0.8401]], "relaxed_in": "r²SCAN+U (U = 1 eV on Cr and 1 eV on V)", "starting_structure": "a calculated one from the Open Quantum Materials Database"}, "ground_state": {"method": "r²SCAN+U", "program": "dft", "energy_above_hull_meV_per_atom": 0, "magnetic_order": "ferromagnetic", "kind_of_order_is_decided_in_this_method": false}, "notes_on_the_results": {"notes": ["Spin–orbit coupling is added to the collinear state by second variation. In r²SCAN the spin moments within atomic spheres are Cr 2.31, V 0.08 μB. This calculation leaves out the U, so its moments and gap differ from the ground state's. Without spin–orbit coupling, and on a rough k-mesh, the gap is about 1.6 eV.", "The easiest direction comes out as [1 0 0.73]. Spins along b cost 0.0012 meV per magnetic atom more, and along [−0.20 0 1], the hardest, 0.0028. The barrier between the first two is K = 0.0015 MJ/m³, to within about 0.0018 from the k-points and their smearing. K is too near its error, so which direction is easier isn't settled.", "In meV per magnetic atom, the energy along b less that along [1 0 0.73] is made of +0.0023 from spin–orbit coupling in second variation and −0.0011 from the dipolar fields between the atoms (without a sample's shape). Half the change in each element's spin–orbit energy is Li +0.0000, Cr −0.0016, V +0.0048, O −0.0009. That splits what two elements cause together equally between them, and would add up to the first part if second order were exact.", "Orbital moments are means over a site's atoms, projected on orthogonalised (Löwdin) atomic orbitals, in second variation, and positive where parallel to the atom's spin.", "The anisotropy field 2|K|/M would be 0.0136 T and the hardness 0.16, but no field, magnetic hardness or energy product is given as a value, since K's sign isn't settled.", "The dipolar part is summed over the spin density of the run without spin–orbit coupling. It leaves out each atom's field on itself, taking an atom to be all the points that lie nearest to it. With touching spheres as the atoms, it would be −0.0002 meV per magnetic atom, in place of −0.0011.", "In its projected form, r²SCAN sees the spin density only along the direction that is being tested, so a tilt of the spins away from that direction has no exchange field.", "The finest k-mesh has 640 points, with a smearing of 0.05 eV. The directions are compared by their free energies at that smearing. The PAW data and the cutoff, of 594 eV, are the defaults of the DFT code.", "The remaining notes are on the crystal's structure and ground state.", "The magnetic order is undecided, since the lowest states are too close to rank with confidence.", "The gap depends on the order: in r²SCAN+U and on the same k-points, another state, with opposed spins and no net moment, has a gap that is 0.38 eV wider."]}, "run_times": {"this_property": ["r²SCAN single point (11 atoms, 80 k-points, spin-polarised): 19 s on 4 vCPUs (Intel Xeon).", "NumPy and SciPy, dipolar sum over the spin density: 5 s on 4 vCPUs (Intel Xeon).", "r²SCAN single point with force-theorem magnetic anisotropy, continued from the converged state (11 atoms, 80 k-points, 640-point k-mesh for the non-self-consistent bands, spin-polarised): 2.3 min on 4 vCPUs (Intel Xeon).", "Together these used 11 vCPU-minutes."]}}